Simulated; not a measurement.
{"formula": "CrRuIrGa", "space_group": "F-43m", "property": "refractive index and optical absorption", "method": {"name": "r²SCAN by independent particles, moved to HSE06's gap, without excitons, local fields, phonons or spin–orbit coupling", "program": "dft", "known_error": "Our tests don't cover a spectrum that fails its checks."}, "notes": ["HSE06 can open a false gap in a magnetic chalcogenide, pnictide or intermetallic compound of V, Cr, Fe, Co or Ni that is really a metal, or make a real gap far too wide: in one of our tests three times the measured one.", "The remaining notes are on the crystal's structure and ground state.", "r²SCAN can choose the wrong magnetic order, or give one to a crystal that really has none."], "caution": "Some of these results are doubtful; see the notes after them.", "values": {"refractive_index_at_589_nm": null, "onset_of_direct_absorption_at_1_per_μm_eV": null}, "structure": {"cell": {"a": 5.994}, "sites": [["Cr", "4a", 0, 0, 0], ["Ru", "4c", 0.25, 0.25, 0.25], ["Ir", "4d", 0.75, 0.75, 0.75], ["Ga", "4b", 0.5, 0.5, 0.5]], "relaxed_in": "r²SCAN", "starting_structure": "a calculated one from the Alexandria database"}, "ground_state": {"method": "r²SCAN", "program": "dft", "energy_above_hull_meV_per_atom": 0, "magnetic_order": "antiferromagnetic"}, "notes_on_the_results": {"notes": ["The unshifted direct gap is under 0.15 eV. The dipoles grow as one over that gap, and a shift doesn't shrink them, so the absorption near the edge can be far too high. So none of the figures in these notes is given as a value.", "Optical spectrum by independent particles, in the DFT code with r²SCAN, without excitons, local fields, phonons or spin–orbit coupling. Every transition is moved up by 0.28 eV, which makes the least direct gap 0.40 eV, as in HSE06. That is also its band gap, to within 0.02 eV.", "The transition across r²SCAN's least direct gap is forbidden or nearly so: its Kane energy 2|p|²/m is under 0.01 eV. The first one at that point whose mean Kane energy is 1 eV or more lies 0.57 eV higher.", "Averaged over polarisations, absorption reaches 1 per μm (10⁴ cm⁻¹) at 0.80 eV, which is 0.41 eV above the band gap of 0.39 eV, and 10 per μm at 1.32 eV. At 589 nm (2.10 eV) it is 68 per μm. Direct absorption that is under 1 per μm, but can still matter in a thick piece, begins at the least direct gap of 0.40 eV.", "Some polarisation reaches 1 per μm at 0.77 eV, and at 0.91 eV all of them do, a spread of 0.13 eV.", "Up to 7 eV, the mean ε₂, smoothed by 0.1 eV, has peaks of 39 at 2.2 eV and 7.8 at 6.3 eV.", "With the ions held, the mean permittivity is 32.05 in the static limit, for a long-wave index of 5.66 and a birefringence of 0.092. At 589 nm the mean refractive index is 5.93, with a birefringence of 0.024. That photon's energy lies above the direct gap, so the index there is the real part of a complex one, and can change fast with the wavelength. The mean index doesn't rise from 656 nm to 486, where it is 6.00 and 4.99, so it has no Abbe number.", "Sunlight (AM1.5G) offers 67.1 mA/cm² above the band gap of 0.39 eV, of which a film 500 nm thick on a mirror, with no reflection at its front, absorbs 55.7. With only the radiative loss of a perfect absorber with that gap, the film's efficiency would be 7.4%.", "The shift exceeds the gap that it corrects, so the strength of the absorption near the edge is uncertain. In a magnet one shift for all transitions is crude, and those within an ion's own shell, which colour many such crystals, are missing. Its magnetic order, with its orbitals, has less symmetry than the given structure, and so adds to any difference between polarisations. Domains, or warmth, would average that part out. If p, d or f levels of Ir form a band edge, spin–orbit coupling mixes them, which can brighten a weak or forbidden transition, though not one that parity forbids, and can shrink the spread between polarisations.", "The order of its spins splits polarisations that the given structure makes alike, so the spread of the onsets is unsure, and the birefringence may owe something to that order.", "The remaining notes are on the crystal's structure and ground state.", "Calculated moments can open a gap as narrow as this crystal's in one that is really a metal, as r²SCAN's do in TaSe₂, though a real gap may also be wider."]}, "run_times": {"this_property": ["HSE06 single point with band energies, 2 runs (16 atoms, 32 k-points, spin-polarised): 75 s (bands at 3 k-points) and 82 s (bands at 4 k-points) on 16 vCPUs (AMD EPYC).", "HSE06 single point (16 atoms, 32 k-points, spin-polarised): 45 s on 16 vCPUs (AMD EPYC).", "r²SCAN single point with independent-particle optics (16 atoms, 1,024 k-points, 228 bands, k·p interpolation between the k-points, spin-polarised): 3.0 min on 16 vCPUs (AMD EPYC).", "r²SCAN single point with independent-particle optics (16 atoms, 1,024 k-points, 1 k-point for the optics, 79 empty bands, spin-polarised): 2.7 min on 16 vCPUs (AMD EPYC).", "Together these used 2.4 vCPU-hours."]}}